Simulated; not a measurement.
{"material": "amorphous Ba₀.₇Hf₀.₃O₀.₇₉N₀.₃₄ on 4H-SiC", "family": "amorphous insulators on GaN and silicon carbide", "design": {"channel": "4H-SiC", "host": "Ba", "guest": "Hf", "share": 0.3, "nitrogen": 0.3}, "what": "one cell of amorphous Ba₀.₇Hf₀.₃O₀.₇₉N₀.₃₄", "formula": "Ba30Hf13N14O35", "method": "Quenched from the melt with the learned potential PET-MAD, which also gave the vibrations, and relaxed with its cell in r²SCAN (our DFT code). The gap with vibrations is from one snapshot, so its difference from the gap at rest is noisy. A gap is at Γ. It passes over one filled level for every 20 anions, and up to as many empty ones that are spread over fewer than ten atoms. The optical permittivity is from r²SCAN in VASP.", "check_against_measurements": {"summary": "Barriers for holes were compared with 18 photoemission values from three groups, mostly of simple oxides on GaN. A change of insulator within one group's values was 0.63 eV off, against 1.03 eV for predicting no change, but among the metal oxides alone it was hardly better than predicting no change. Barriers for electrons failed the same check (1.6 eV off, no better than no change), and oxynitrides, the interface's own dipole and the other properties are unchecked.", "properties": {"barrier for holes": {"bar": "missed, with an error in a change of 0.63 eV, where 0.5 was allowed and predicting no change gives 1.03", "least_change_taken_as_resolved": "0.65 eV"}}, "failed": {"barrier for electrons": "an error in a change of 1.63 eV, against a bar of 0.50 and 1.60 for predicting no change"}}, "known_limit": "Against 12 measured cases on GaN and SiC, ten of this method's conduction edges were within about 0.8 eV, as often high as low. MgO's was about 3 eV too low, and that of an oxide of Al and Ti 1.5 eV too high. So a change in the barrier for electrons between insulators was no better than predicting none.", "caveats": ["By our own rule, a cell is partly crystallised if its cations' strongest Bragg peak is over half a perfect crystal's. Glassy ones have 0.15 to 0.4 of it, and some lie between.", "The hybrid's gaps of these glasses can miss those of real films by about 2 eV either way. Silica's is 9.9 eV against a measured 8.9 (Afanas'ev and Stesmans, 2000), and MgO's barriers on GaN are 2.3 eV for holes and 0.1 for electrons, against a measured 1.2 and 2.8 (Supardan and colleagues, 2019)."], "quench_ps": 13.8, "partly_crystallised": false, "gap_ev": {"r2scan": 1.396, "hse06": 2.005, "dielectric_dependent_pbe0": 2.744, "dielectric_dependent_pbe0_with_vibrations": 2.554}, "cations": {"Ba": {"anions_around": 4.967, "median_bond_angstrom": 2.717}, "Hf": {"anions_around": 4.154, "median_bond_angstrom": 2.004}}, "largest_force_left_ev_angstrom": 0.047, "structure_from_learned_potential": {"lattice_angstrom": [[12.78, 0.0, 0.0], [0.0, 12.78, 0.0], [0.0, 0.0, 12.78]], "sites_fractional": [["Ba", 0.9972, 0.0801, 0.2999], ["Ba", 0.4973, 0.0736, 0.9705], ["N", 0.9908, 0.2969, 0.2264], ["O", 0.6992, 0.2014, 0.5856], ["Ba", 0.915, 0.5222, 0.1693], ["Hf", 0.183, 0.3972, 0.6819], ["Ba", 0.5803, 0.8022, 0.451], ["O", 0.7504, 0.4418, 0.8839], ["Ba", 0.7275, 0.0889, 0.4035], ["Hf", 0.0688, 0.35, 0.3521], ["O", 0.5051, 0.991, 0.7909], ["N", 0.2734, 0.3865, 0.8076], ["Ba", 0.8174, 0.5298, 0.5129], ["Hf", 0.0156, 0.8232, 0.9652], ["O", 0.7541, 0.6198, 0.0882], ["N", 0.1412, 0.7832, 0.0525], ["O", 0.7421, 0.8227, 0.2784], ["Ba", 0.3669, 0.4197, 0.4638], ["O", 0.8808, 0.8559, 0.043], ["N", 0.3941, 0.8247, 0.0401], ["Hf", 0.2808, 0.7352, 0.9777], ["N", 0.7969, 0.6118, 0.7216], ["O", 0.615, 0.2318, 0.2899], ["N", 0.5883, 0.6065, 0.857], ["N", 0.9793, 0.7549, 0.5913], ["O", 0.7569, 0.7385, 0.513], ["N", 0.257, 0.2946, 0.5867], ["O", 0.4945, 0.7548, 0.2593], ["Hf", 0.6179, 0.3851, 0.3042], ["O", 0.8095, 0.0369, 0.2004], ["Ba", 0.6696, 0.6413, 0.2565], ["Ba", 0.7699, 0.7152, 0.9171], ["Hf", 0.0172, 0.2792, 0.0731], ["Ba", 0.6519, 0.0163, 0.6624], ["Ba", 0.621, 0.4871, 0.026], ["Ba", 0.2916, 0.9047, 0.3585], ["N", 0.2977, 0.7592, 0.8249], ["N", 0.5568, 0.4076, 0.7068], ["O", 0.2064, 0.5379, 0.616], ["Ba", 0.3982, 0.557, 0.7857], ["O", 0.0707, 0.2212, 0.4439], ["Ba", 0.7474, 0.2169, 0.1278], ["Ba", 0.7461, 0.2579, 0.8106], ["O", 0.0374, 0.3552, 0.7188], ["O", 0.0303, 0.4224, 0.0165], ["O", 0.2791, 0.0774, 0.4533], ["O", 0.2962, 0.0813, 0.8937], ["O", 0.1495, 0.21, 0.0452], ["O", 0.7305, 0.4237, 0.2069], ["Ba", 0.3625, 0.6045, 0.2069], ["Ba", 0.4646, 0.1264, 0.3921], ["O", 0.4987, 0.4655, 0.2442], ["O", 0.2249, 0.7139, 0.3015], ["O", 0.3201, 0.5863, 0.0068], ["O", 0.1482, 0.0808, 0.6565], ["O", 0.7929, 0.8705, 0.7394], ["N", 0.6454, 0.4413, 0.4477], ["Hf", 0.7648, 0.9, 0.1493], ["O", 0.0385, 0.9511, 0.8858], ["Ba", 0.9055, 0.2485, 0.5913], ["Hf", 0.6756, 0.5117, 0.7638], ["O", 0.9829, 0.7022, 0.878], ["Ba", 0.8386, 0.0297, 0.9118], ["Ba", 0.1231, 0.6946, 0.723], ["Hf", 0.1878, 0.1652, 0.5348], ["O", 0.9935, 0.689, 0.2694], ["Hf", 0.4901, 0.8702, 0.1534], ["O", 0.8922, 0.1256, 0.7493], ["O", 0.9095, 0.2032, 0.9945], ["Hf", 0.1116, 0.7735, 0.2136], ["Ba", 0.9759, 0.9712, 0.6524], ["N", 0.5753, 0.9833, 0.4786], ["Ba", 0.2318, 0.0125, 0.0693], ["N", 0.1144, 0.918, 0.2645], ["Ba", 0.5204, 0.8056, 0.8748], ["O", 0.1987, 0.4328, 0.3383], ["O", 0.4093, 0.9904, 0.208], ["O", 0.9804, 0.4542, 0.4168], ["O", 0.9054, 0.0257, 0.4693], ["Ba", 0.3111, 0.962, 0.7491], ["Ba", 0.2412, 0.4008, 0.9986], ["Ba", 0.908, 0.83, 0.4017], ["Ba", 0.1023, 0.1645, 0.8392], ["N", 0.6269, 0.9045, 0.072], ["Ba", 0.4124, 0.2535, 0.723], ["Hf", 0.6247, 0.3426, 0.5743], ["O", 0.6574, 0.1739, 0.959], ["O", 0.769, 0.3981, 0.6472], ["Hf", 0.8314, 0.7464, 0.6495], ["Ba", 0.9408, 0.4891, 0.8356], ["O", 0.4856, 0.2781, 0.5248], ["Ba", 0.1106, 0.6066, 0.4393]]}, "structure_after_r2scan": {"lattice_angstrom": [[12.724, 0.134, -0.162], [0.134, 13.045, 0.026], [-0.162, 0.026, 12.594]], "sites_fractional": [["Ba", 0.9961, 0.078, 0.3031], ["Ba", 0.4997, 0.0701, 0.9687], ["N", 0.986, 0.2881, 0.224], ["O", 0.6989, 0.2069, 0.5934], ["Ba", 0.9129, 0.5183, 0.1737], ["Hf", 0.1856, 0.3904, 0.6862], ["Ba", 0.583, 0.8111, 0.457], ["O", 0.7502, 0.4482, 0.8857], ["Ba", 0.7245, 0.0928, 0.4023], ["Hf", 0.0638, 0.3468, 0.3494], ["O", 0.503, 0.9901, 0.7881], ["N", 0.2816, 0.3829, 0.8123], ["Ba", 0.8227, 0.5268, 0.5153], ["Hf", 0.0129, 0.8249, 0.9658], ["O", 0.7509, 0.6245, 0.0966], ["N", 0.1431, 0.7912, 0.0555], ["O", 0.7393, 0.8295, 0.2806], ["Ba", 0.3618, 0.4193, 0.4683], ["O", 0.878, 0.8577, 0.0426], ["N", 0.3994, 0.8024, 0.0503], ["Hf", 0.2775, 0.7337, 0.977], ["N", 0.7992, 0.613, 0.7225], ["O", 0.6106, 0.2356, 0.2796], ["N", 0.5872, 0.6115, 0.8529], ["N", 0.9815, 0.7563, 0.5958], ["O", 0.7599, 0.7329, 0.5074], ["N", 0.2604, 0.2885, 0.5915], ["O", 0.501, 0.7576, 0.27], ["Hf", 0.6195, 0.3857, 0.2962], ["O", 0.8057, 0.0365, 0.1975], ["Ba", 0.6783, 0.6456, 0.2711], ["Ba", 0.7703, 0.714, 0.9181], ["Hf", 0.0168, 0.2798, 0.0696], ["Ba", 0.6519, 0.0229, 0.6653], ["Ba", 0.6178, 0.4982, 0.0284], ["Ba", 0.2904, 0.9048, 0.3669], ["N", 0.2969, 0.7613, 0.8237], ["N", 0.5528, 0.4207, 0.6966], ["O", 0.2094, 0.5268, 0.6166], ["Ba", 0.3941, 0.5555, 0.7853], ["O", 0.063, 0.2254, 0.4496], ["Ba", 0.7484, 0.2172, 0.1244], ["Ba", 0.7587, 0.2647, 0.8169], ["O", 0.0402, 0.3491, 0.7222], ["O", 0.0309, 0.4229, 0.0204], ["O", 0.272, 0.086, 0.44], ["O", 0.2933, 0.0684, 0.9008], ["O", 0.1501, 0.2105, 0.0443], ["O", 0.7323, 0.4162, 0.1993], ["Ba", 0.372, 0.6173, 0.2025], ["Ba", 0.4596, 0.1319, 0.3813], ["O", 0.5071, 0.4748, 0.2304], ["O", 0.2292, 0.7126, 0.306], ["O", 0.31, 0.5854, 0.0019], ["O", 0.1489, 0.079, 0.6527], ["O", 0.7916, 0.8683, 0.7363], ["N", 0.6558, 0.4405, 0.4409], ["Hf", 0.7617, 0.9015, 0.1488], ["O", 0.0342, 0.9501, 0.886], ["Ba", 0.9037, 0.2409, 0.5933], ["Hf", 0.6742, 0.5169, 0.7612], ["O", 0.985, 0.7035, 0.8808], ["Ba", 0.8349, 0.03, 0.9113], ["Ba", 0.1208, 0.6841, 0.7274], ["Hf", 0.1869, 0.1664, 0.5341], ["O", 0.996, 0.6886, 0.2718], ["Hf", 0.4908, 0.8675, 0.1589], ["O", 0.8961, 0.1214, 0.7502], ["O", 0.9085, 0.2086, 0.986], ["Hf", 0.1119, 0.7726, 0.2175], ["Ba", 0.9786, 0.9659, 0.6575], ["N", 0.5746, 0.9923, 0.4769], ["Ba", 0.2275, 0.0092, 0.0736], ["N", 0.1088, 0.9112, 0.2763], ["Ba", 0.5163, 0.8044, 0.8755], ["O", 0.1953, 0.4224, 0.3366], ["O", 0.4009, 0.9839, 0.2063], ["O", 0.9752, 0.4594, 0.3958], ["O", 0.9035, 0.0287, 0.4717], ["Ba", 0.3076, 0.9611, 0.7485], ["Ba", 0.2427, 0.4005, 0.0065], ["Ba", 0.9111, 0.8313, 0.4033], ["Ba", 0.1009, 0.1597, 0.8394], ["N", 0.621, 0.906, 0.0709], ["Ba", 0.4265, 0.2574, 0.7216], ["Hf", 0.6282, 0.3483, 0.5711], ["O", 0.6588, 0.1688, 0.9475], ["O", 0.7708, 0.3997, 0.6509], ["Hf", 0.8325, 0.7453, 0.649], ["Ba", 0.9403, 0.4887, 0.835], ["O", 0.4907, 0.2833, 0.5151], ["Ba", 0.1136, 0.5989, 0.4328]]}, "run_times": ["r²SCAN and HSE06 on the channel's crystal in our DFT code (8 atoms): 8 s on 16 vCPUs (Intel Xeon).", "melt, quench and vibrations of the glass with PET-MAD, 6 runs (92 atoms): 1,014 to 1,491 s each on 4 vCPUs (AMD EPYC, Intel Xeon).", "r²SCAN relaxation of the glass in our DFT code, 6 runs (92 atoms): 369 to 1,462 s each on 16 vCPUs (Intel Xeon).", "levels of the glass in our DFT code, once with HSE06 and twice with dielectric-dependent PBE0, 6 runs (92 atoms): 585 to 934 s each on 16 vCPUs (Intel Xeon).", "melt and quench of the insulator on the channel with PET-MAD, 10 runs (270 atoms): 1,152 to 1,790 s each on 16 vCPUs (AMD EPYC, Intel Xeon).", "r²SCAN relaxation of the stack in our DFT code, 10 runs (366 atoms): 453 to 1,149 s each on 16 vCPUs (Intel Xeon)."]}